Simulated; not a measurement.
{"series": "Reductive elimination of H–X from GeH3X, in the gas", "what_changes": "the ligand X", "about": "These values are gathered from the members' own records, and the series may have further members that aren't given here. A pair of members is compared in the methods that have both. The methods disagree on it if two put it in opposite orders, each by more than any stated margin, and it's otherwise too close to tell if one is within that margin. Signs are counted likewise. A percentage is null where the mean size is within the margin. Agreement between methods doesn't show that they're right.", "quantities": [{"quantity": "the reaction's enthalpy at 298 K, in kJ/mol", "methods_and_checks": ["Single points, in Gaussian bases, on PBE0-D3(BJ) structures, with shared vibrational and spin–orbit terms. CCSD(T) is in a triple-zeta basis, with MP2's correction to quadruple zeta. A member may never have been made. The check that follows covers only the members that are marked as within it. On 16 measured enthalpies of reductive elimination (of H2, CH4, SiH4 or a halogen, mostly from groups 13 and 14), ωB97M-V is off by a mean of 11 kJ/mol (3.7%), and passes the marks that were set beforehand."], "members": [{"member": "GeH4 (X = H)", "ωB97M-V": 156.7, "PBE0-D3(BJ)": 171.8, "r²SCAN-D4": 176.1, "ωB97M(2)": 167.1, "CCSD(T)": 160.9}, {"member": "GeH3Me (X = Me)", "ωB97M-V": 124.4, "PBE0-D3(BJ)": 139.1, "r²SCAN-D4": 144.2, "ωB97M(2)": 135.2, "CCSD(T)": 131.0}, {"member": "GeH3Et (X = Et)", "ωB97M-V": 124.5, "PBE0-D3(BJ)": 139.0, "r²SCAN-D4": 144.7, "ωB97M(2)": 135.6, "CCSD(T)": 131.9}, {"member": "GeH3(nPr) (X = nPr, propyl)", "ωB97M-V": 125.6, "PBE0-D3(BJ)": 140.1, "r²SCAN-D4": 145.8, "ωB97M(2)": 137.0, "CCSD(T)": 133.5}, {"member": "GeH3(iPr) (X = iPr, isopropyl)", "ωB97M-V": 124.3, "PBE0-D3(BJ)": 138.4, "r²SCAN-D4": 144.5, "ωB97M(2)": 135.7, "CCSD(T)": 132.5}, {"member": "GeH3(iBu) (X = iBu, isobutyl)", "ωB97M-V": 124.3, "PBE0-D3(BJ)": 138.7, "r²SCAN-D4": 143.9, "ωB97M(2)": 135.5, "CCSD(T)": 132.4}, {"member": "GeH3(tBu) (X = tBu, tert-butyl)", "ωB97M-V": 124.2, "PBE0-D3(BJ)": 137.6, "r²SCAN-D4": 144.0, "ωB97M(2)": 135.9, "CCSD(T)": 133.0}, {"member": "GeH3(CF3) (X = CF3, trifluoromethyl)", "ωB97M-V": 113.2, "PBE0-D3(BJ)": 122.9, "r²SCAN-D4": 135.2, "ωB97M(2)": 121.4, "CCSD(T)": 113.8}, {"member": "GeH3(vinyl) (X = vinyl, vinyl)", "ωB97M-V": 129.8, "PBE0-D3(BJ)": 145.2, "r²SCAN-D4": 151.6, "ωB97M(2)": 141.8, "CCSD(T)": 137.2}, {"member": "GeH3Ph (X = Ph)", "ωB97M-V": 126.5, "PBE0-D3(BJ)": 141.8, "r²SCAN-D4": 148.0, "ωB97M(2)": 140.3, "CCSD(T)": 136.5}, {"member": "GeH3(SiH3) (X = SiH3, silyl)", "ωB97M-V": 154.7, "PBE0-D3(BJ)": 178.3, "r²SCAN-D4": 181.9, "ωB97M(2)": 164.9, "CCSD(T)": 161.7}, {"member": "GeH3(SiMe3) (X = SiMe3, trimethylsilyl)", "ωB97M-V": 154.8, "PBE0-D3(BJ)": 178.1, "r²SCAN-D4": 181.1, "ωB97M(2)": 165.4, "CCSD(T)": 162.9}, {"member": "GeH3(GeH3) (X = GeH3, germyl)", "ωB97M-V": 168.9, "PBE0-D3(BJ)": 189.2, "r²SCAN-D4": 193.3, "ωB97M(2)": 180.3, "CCSD(T)": 177.0}, {"member": "GeH3F (X = F)", "ωB97M-V": 194.2, "PBE0-D3(BJ)": 202.1, "r²SCAN-D4": 218.7, "ωB97M(2)": 204.9, "CCSD(T)": 193.8}, {"member": "GeH3Cl (X = Cl)", "ωB97M-V": 206.4, "PBE0-D3(BJ)": 220.6, "r²SCAN-D4": 228.9, "ωB97M(2)": 216.3, "CCSD(T)": 208.7}, {"member": "GeH3Br (X = Br)", "ωB97M-V": 214.5, "PBE0-D3(BJ)": 230.7, "r²SCAN-D4": 237.4, "ωB97M(2)": 226.5, "CCSD(T)": 218.5}, {"member": "GeH3I (X = I)", "ωB97M-V": 215.9, "PBE0-D3(BJ)": 234.3, "r²SCAN-D4": 239.4, "ωB97M(2)": 228.8, "CCSD(T)": 220.8}, {"member": "GeH3(NCO) (X = NCO, isocyanato)", "ωB97M-V": 177.2, "PBE0-D3(BJ)": 189.1, "r²SCAN-D4": 196.4, "ωB97M(2)": 190.8, "CCSD(T)": 184.9}, {"member": "GeH3(NH2) (X = NH2, amido)", "ωB97M-V": 136.5, "PBE0-D3(BJ)": 148.9, "r²SCAN-D4": 157.7, "ωB97M(2)": 148.5, "CCSD(T)": 143.4}, {"member": "GeH3(NHMe) (X = NHMe, methylamido)", "ωB97M-V": 140.4, "PBE0-D3(BJ)": 152.8, "r²SCAN-D4": 162.1, "ωB97M(2)": 152.9, "CCSD(T)": 148.3}, {"member": "GeH3(NHtBu) (X = NHtBu, tert-butylamido)", "ωB97M-V": 138.5, "PBE0-D3(BJ)": 150.5, "r²SCAN-D4": 158.7, "ωB97M(2)": 151.1, "CCSD(T)": 147.1}, {"member": "GeH3(NMe2) (X = NMe2, dimethylamido)", "ωB97M-V": 141.6, "PBE0-D3(BJ)": 153.5, "r²SCAN-D4": 163.0, "ωB97M(2)": 154.7, "CCSD(T)": 150.6}, {"member": "GeH3(NEtMe) (X = NEtMe, ethylmethylamido)", "ωB97M-V": 137.7, "PBE0-D3(BJ)": 149.5, "r²SCAN-D4": 158.4, "ωB97M(2)": 151.0, "CCSD(T)": 147.3}, {"member": "GeH3(NEt2) (X = NEt2, diethylamido)", "ωB97M-V": 134.4, "PBE0-D3(BJ)": 145.8, "r²SCAN-D4": 154.1, "ωB97M(2)": 146.9, "CCSD(T)": 143.6}, {"member": "GeH3(NiPr2) (X = NiPr2, diisopropylamido)", "ωB97M-V": 129.4, "PBE0-D3(BJ)": 140.9, "r²SCAN-D4": 148.0, "ωB97M(2)": 141.7, "CCSD(T)": 138.1}, {"member": "GeH3(hmds) (X = hmds, bis(trimethylsilyl)amido)", "ωB97M-V": 147.7, "PBE0-D3(BJ)": 160.0, "r²SCAN-D4": 165.5, "ωB97M(2)": 160.6, "CCSD(T)": 157.5}, {"member": "GeH3(OH) (X = OH, hydroxo)", "ωB97M-V": 157.5, "PBE0-D3(BJ)": 167.8, "r²SCAN-D4": 181.1, "ωB97M(2)": 169.9, "CCSD(T)": 162.4}, {"member": "GeH3(OMe) (X = OMe, methoxo)", "ωB97M-V": 163.1, "PBE0-D3(BJ)": 173.0, "r²SCAN-D4": 186.8, "ωB97M(2)": 176.2, "CCSD(T)": 169.7}, {"member": "GeH3(OEt) (X = OEt, ethoxo)", "ωB97M-V": 164.0, "PBE0-D3(BJ)": 174.2, "r²SCAN-D4": 187.8, "ωB97M(2)": 177.8, "CCSD(T)": 171.5}, {"member": "GeH3(OiPr) (X = OiPr, isopropoxo)", "ωB97M-V": 162.3, "PBE0-D3(BJ)": 172.3, "r²SCAN-D4": 185.2, "ωB97M(2)": 176.0, "CCSD(T)": 170.1}, {"member": "GeH3(OtBu) (X = OtBu, tert-butoxo)", "ωB97M-V": 158.7, "PBE0-D3(BJ)": 168.3, "r²SCAN-D4": 180.8, "ωB97M(2)": 171.9, "CCSD(T)": 166.4}, {"member": "GeH3(OSiMe3) (X = OSiMe3, trimethylsiloxo)", "ωB97M-V": 174.3, "PBE0-D3(BJ)": 184.6, "r²SCAN-D4": 196.2, "ωB97M(2)": 187.5, "CCSD(T)": 182.3}, {"member": "GeH3(SH) (X = SH, sulfanyl)", "ωB97M-V": 178.6, "PBE0-D3(BJ)": 196.5, "r²SCAN-D4": 202.8, "ωB97M(2)": 189.8, "CCSD(T)": 183.8}, {"member": "GeH3(SMe) (X = SMe, methanethiolato)", "ωB97M-V": 180.1, "PBE0-D3(BJ)": 197.9, "r²SCAN-D4": 204.8, "ωB97M(2)": 191.7, "CCSD(T)": 186.3}], "agreement": {"margin": 4.0, "all methods": {"on_each_member's_sign": {"agree": 34, "disagree": 0}, "on_each_pair's_order": {"agree": 478, "disagree": 10, "too_close_to_tell": 73}}, "PBE0-D3(BJ) against ωB97M-V": {"on_each_member's_sign": {"agree": 34, "disagree": 0}, "on_each_pair's_order": {"agree": 487, "disagree": 6, "too_close_to_tell": 68}, "mean_difference": 13.8, "mean_absolute_difference_as_percent_of_the_mean_size": 9.0, "mean_absolute_difference_in_changes_between_members_as_percent_of_their_mean_size": 13.3}, "r²SCAN-D4 against ωB97M-V": {"on_each_member's_sign": {"agree": 34, "disagree": 0}, "on_each_pair's_order": {"agree": 496, "disagree": 0, "too_close_to_tell": 65}, "mean_difference": 21.9, "mean_absolute_difference_as_percent_of_the_mean_size": 14.3, "mean_absolute_difference_in_changes_between_members_as_percent_of_their_mean_size": 8.2}, "ωB97M(2) against ωB97M-V": {"on_each_member's_sign": {"agree": 34, "disagree": 0}, "on_each_pair's_order": {"agree": 504, "disagree": 0, "too_close_to_tell": 57}, "mean_difference": 12.0, "mean_absolute_difference_as_percent_of_the_mean_size": 7.8, "mean_absolute_difference_in_changes_between_members_as_percent_of_their_mean_size": 4.7}, "CCSD(T) against ωB97M-V": {"on_each_member's_sign": {"agree": 34, "disagree": 0}, "on_each_pair's_order": {"agree": 500, "disagree": 0, "too_close_to_tell": 61}, "mean_difference": 6.9, "mean_absolute_difference_as_percent_of_the_mean_size": 4.5, "mean_absolute_difference_in_changes_between_members_as_percent_of_their_mean_size": 8.3}}}, {"quantity": "the saddle point's enthalpy over the separate reactants at 298 K, in kJ/mol", "methods_and_checks": ["Single points, in Gaussian bases, on PBE0-D3(BJ) structures, with shared vibrational and spin–orbit terms. CCSD(T) is in a triple-zeta basis, with MP2's correction to quadruple zeta. A member may never have been made. The check that follows covers only the members that are marked as within it. A check on 9 measured activation energies (of β-hydride elimination from alkyls of B, Al and Ga, and of the decay of SiH4, Si2H6 and GeH4) missed its marks, as only 5 gave a saddle in PBE0. With ωB97M-V added for such saddles, 9 of the same cases give one, and ωB97M-V is off by a mean of 10 kJ/mol (6.3%), and most on Si2H6, whose saddle lies under its products. Its changes between like molecules are 83% off, and too few are clear for a verdict."], "members": [{"member": "GeH4 (X = H)", "note": "It's within the check.", "ωB97M-V": 208.0, "PBE0-D3(BJ)": 198.6, "r²SCAN-D4": 191.5, "ωB97M(2)": 216.4, "CCSD(T)": 205.1}, {"member": "GeH3Me (X = Me)", "note": "It's within the check.", "ωB97M-V": 255.2, "PBE0-D3(BJ)": 243.6, "r²SCAN-D4": 233.9, "ωB97M(2)": 260.8, "CCSD(T)": 248.3}, {"member": "GeH3Et (X = Et)", "note": "It's within the check.", "ωB97M-V": 249.0, "PBE0-D3(BJ)": 236.1, "r²SCAN-D4": 225.2, "ωB97M(2)": 252.9, "CCSD(T)": 239.3}, {"member": "GeH3(nPr) (X = nPr, propyl)", "note": "It's within the check.", "ωB97M-V": 249.7, "PBE0-D3(BJ)": 236.9, "r²SCAN-D4": 225.9, "ωB97M(2)": 253.2, "CCSD(T)": 240.0}, {"member": "GeH3(iPr) (X = iPr, isopropyl)", "note": "It's within the check.", "ωB97M-V": 251.5, "PBE0-D3(BJ)": 237.8, "r²SCAN-D4": 225.9, "ωB97M(2)": 254.2, "CCSD(T)": 239.8}, {"member": "GeH3(iBu) (X = iBu, isobutyl)", "note": "It's within the check.", "ωB97M-V": 248.3, "PBE0-D3(BJ)": 235.5, "r²SCAN-D4": 224.1, "ωB97M(2)": 251.1, "CCSD(T)": 238.0}, {"member": "GeH3(tBu) (X = tBu, tert-butyl)", "note": "It's within the check.", "ωB97M-V": 249.3, "PBE0-D3(BJ)": 233.2, "r²SCAN-D4": 220.4, "ωB97M(2)": 250.1, "CCSD(T)": 234.0}, {"member": "GeH3(CF3) (X = CF3, trifluoromethyl)", "note": "It's within the check.", "ωB97M-V": 259.0, "PBE0-D3(BJ)": 244.4, "r²SCAN-D4": 231.2, "ωB97M(2)": 265.5, "CCSD(T)": 250.4}, {"member": "GeH3(vinyl) (X = vinyl, vinyl)", "ωB97M-V": 239.0, "PBE0-D3(BJ)": 223.3, "r²SCAN-D4": 212.4, "ωB97M(2)": 244.3, "CCSD(T)": 235.7}, {"member": "GeH3Ph (X = Ph)", "ωB97M-V": 239.4, "PBE0-D3(BJ)": 224.8, "r²SCAN-D4": 213.6, "ωB97M(2)": 242.9, "CCSD(T)": 234.2}, {"member": "GeH3(SiH3) (X = SiH3, silyl)", "note": "It's within the check. In enthalpy the saddle lies below the separate products, so parting those takes more than this barrier.", "ωB97M-V": 149.5, "PBE0-D3(BJ)": 145.5, "r²SCAN-D4": 141.0, "ωB97M(2)": 156.6, "CCSD(T)": 151.3}, {"member": "GeH3F (X = F)", "ωB97M-V": 251.6, "PBE0-D3(BJ)": 244.7, "r²SCAN-D4": 238.5, "ωB97M(2)": 260.2, "CCSD(T)": 258.2}, {"member": "GeH3Cl (X = Cl)", "ωB97M-V": 226.3, "PBE0-D3(BJ)": 214.1, "r²SCAN-D4": 207.5, "ωB97M(2)": 235.2, "CCSD(T)": 226.2}, {"member": "GeH3Br (X = Br)", "note": "PBE0-D3(BJ) gave no saddle here that could be followed down to both sides, so for this barrier the structures and vibrations of the saddle and the reactants are ωB97M-V's.", "ωB97M-V": 215.4, "PBE0-D3(BJ)": 201.6, "r²SCAN-D4": 194.9, "ωB97M(2)": 223.7, "CCSD(T)": 212.7}, {"member": "GeH3I (X = I)", "note": "In enthalpy the saddle lies below the separate products, so parting those takes more than this barrier.", "ωB97M-V": 199.9, "PBE0-D3(BJ)": 206.2, "r²SCAN-D4": 209.1, "ωB97M(2)": 212.1, "CCSD(T)": 204.6}, {"member": "GeH3(NCO) (X = NCO, isocyanato)", "ωB97M-V": 248.6, "PBE0-D3(BJ)": 235.4, "r²SCAN-D4": 226.2, "ωB97M(2)": 255.8, "CCSD(T)": 250.9}, {"member": "GeH3(NH2) (X = NH2, amido)", "ωB97M-V": 238.3, "PBE0-D3(BJ)": 226.8, "r²SCAN-D4": 220.1, "ωB97M(2)": 244.9, "CCSD(T)": 240.4}, {"member": "GeH3(NHMe) (X = NHMe, methylamido)", "ωB97M-V": 227.2, "PBE0-D3(BJ)": 215.1, "r²SCAN-D4": 207.3, "ωB97M(2)": 231.9, "CCSD(T)": 227.1}, {"member": "GeH3(NHtBu) (X = NHtBu, tert-butylamido)", "ωB97M-V": 227.2, "PBE0-D3(BJ)": 213.8, "r²SCAN-D4": 205.5, "ωB97M(2)": 229.7, "CCSD(T)": 224.6}, {"member": "GeH3(NMe2) (X = NMe2, dimethylamido)", "ωB97M-V": 217.9, "PBE0-D3(BJ)": 204.9, "r²SCAN-D4": 196.4, "ωB97M(2)": 221.0, "CCSD(T)": 216.1}, {"member": "GeH3(NEtMe) (X = NEtMe, ethylmethylamido)", "ωB97M-V": 215.5, "PBE0-D3(BJ)": 202.5, "r²SCAN-D4": 193.7, "ωB97M(2)": 218.3, "CCSD(T)": 213.2}, {"member": "GeH3(NEt2) (X = NEt2, diethylamido)", "ωB97M-V": 214.8, "PBE0-D3(BJ)": 201.7, "r²SCAN-D4": 192.7, "ωB97M(2)": 216.3, "CCSD(T)": 211.3}, {"member": "GeH3(NiPr2) (X = NiPr2, diisopropylamido)", "ωB97M-V": 214.2, "PBE0-D3(BJ)": 200.7, "r²SCAN-D4": 191.3, "ωB97M(2)": 214.5, "CCSD(T)": 208.9}, {"member": "GeH3(hmds) (X = hmds, bis(trimethylsilyl)amido)", "ωB97M-V": 228.9, "PBE0-D3(BJ)": 216.2, "r²SCAN-D4": 207.0, "ωB97M(2)": 229.8, "CCSD(T)": 223.8}, {"member": "GeH3(OH) (X = OH, hydroxo)", "ωB97M-V": 241.7, "PBE0-D3(BJ)": 231.8, "r²SCAN-D4": 223.1, "ωB97M(2)": 247.5, "CCSD(T)": 243.0}, {"member": "GeH3(OMe) (X = OMe, methoxo)", "ωB97M-V": 233.5, "PBE0-D3(BJ)": 223.4, "r²SCAN-D4": 214.1, "ωB97M(2)": 237.4, "CCSD(T)": 232.9}, {"member": "GeH3(OEt) (X = OEt, ethoxo)", "ωB97M-V": 233.5, "PBE0-D3(BJ)": 223.4, "r²SCAN-D4": 214.1, "ωB97M(2)": 237.1, "CCSD(T)": 232.7}, {"member": "GeH3(OiPr) (X = OiPr, isopropoxo)", "ωB97M-V": 231.6, "PBE0-D3(BJ)": 221.5, "r²SCAN-D4": 212.1, "ωB97M(2)": 234.7, "CCSD(T)": 230.5}, {"member": "GeH3(OtBu) (X = OtBu, tert-butoxo)", "ωB97M-V": 231.6, "PBE0-D3(BJ)": 221.3, "r²SCAN-D4": 212.6, "ωB97M(2)": 234.8, "CCSD(T)": 231.1}, {"member": "GeH3(OSiMe3) (X = OSiMe3, trimethylsiloxo)", "ωB97M-V": 242.8, "PBE0-D3(BJ)": 233.1, "r²SCAN-D4": 225.9, "ωB97M(2)": 247.3, "CCSD(T)": 244.1}, {"member": "GeH3(SH) (X = SH, sulfanyl)", "ωB97M-V": 208.8, "PBE0-D3(BJ)": 192.6, "r²SCAN-D4": 183.8, "ωB97M(2)": 214.9, "CCSD(T)": 203.1}, {"member": "GeH3(SMe) (X = SMe, methanethiolato)", "ωB97M-V": 201.9, "PBE0-D3(BJ)": 185.6, "r²SCAN-D4": 176.6, "ωB97M(2)": 206.3, "CCSD(T)": 195.1}], "agreement": {"margin": 4.0, "all methods": {"on_each_member's_sign": {"agree": 32, "disagree": 0}, "on_each_pair's_order": {"agree": 370, "disagree": 16, "too_close_to_tell": 110}}, "PBE0-D3(BJ) against ωB97M-V": {"on_each_member's_sign": {"agree": 32, "disagree": 0}, "on_each_pair's_order": {"agree": 407, "disagree": 5, "too_close_to_tell": 84}, "mean_difference": -11.7, "mean_absolute_difference_as_percent_of_the_mean_size": 5.2, "mean_absolute_difference_in_changes_between_members_as_percent_of_their_mean_size": 16.8}, "r²SCAN-D4 against ωB97M-V": {"on_each_member's_sign": {"agree": 32, "disagree": 0}, "on_each_pair's_order": {"agree": 396, "disagree": 9, "too_close_to_tell": 91}, "mean_difference": -20.4, "mean_absolute_difference_as_percent_of_the_mean_size": 9.1, "mean_absolute_difference_in_changes_between_members_as_percent_of_their_mean_size": 27.0}, "ωB97M(2) against ωB97M-V": {"on_each_member's_sign": {"agree": 32, "disagree": 0}, "on_each_pair's_order": {"agree": 418, "disagree": 0, "too_close_to_tell": 78}, "mean_difference": 4.76, "mean_absolute_difference_as_percent_of_the_mean_size": 2.1, "mean_absolute_difference_in_changes_between_members_as_percent_of_their_mean_size": 13.1}, "CCSD(T) against ωB97M-V": {"on_each_member's_sign": {"agree": 32, "disagree": 0}, "on_each_pair's_order": {"agree": 398, "disagree": 9, "too_close_to_tell": 89}, "mean_difference": -3.2, "mean_absolute_difference_as_percent_of_the_mean_size": 1.9, "mean_absolute_difference_in_changes_between_members_as_percent_of_their_mean_size": 24.2}}}]}